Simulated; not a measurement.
{"material": "amorphous SiO₂/largely crystalline HfO₂ with an oxide layer of 75% Sc and 25% Be", "family": "dipole layers between amorphous silica and largely crystalline hafnia", "design": {"dopant": "Be", "codopant": "Sc", "share": 75}, "added_cations_1e14_per_cm2": {"Be": 1.81, "Sc": 5.44}, "method": "Learned potentials made this structure. NEP89 quenched the two films, and PET-MAD relaxed them, and then, with every mass set to 25 u, melted the middle of the stack at 5000 K, held it at 3200 K for 4.5 ps, cooled it to 1400 K in 9 ps and then to 100 K, and relaxed it. r²SCAN at 500 eV (PAW, Γ point, dipole correction) then relaxed it for up to 12 steps, towards 0.12 eV/Å. Atoms tagged 0 stayed where the potentials put them, and those tagged 2 moved as one body. The undoped stacks' and crystalline oxides' values were calculated beforehand in the DFT code, with the same PAW files. A threshold shift is the vacuum step of a blank, which is the same stack with a layer of HfO₂, less this stack's.", "check_against_measurements": "This method missed its check: for six elements, differences between mean shifts were 0.32 V off, where 0.25 was allowed and predicting no change gives 0.44. That supports a large change's direction, and not its size. The other quantities are unchecked. No measured shift was compared for Be. Measured with Sc alone, in other stacks: −0.05 V for a whole film of its oxide, with fixed charge taken out (Adachi et al., ECS Transactions 11(4), 157, 2007).", "limits": "There is no silicon channel, gate metal or fixed charge, and the layer was put at the interface by hand. The potentials have no explicit long-range electrostatics. PET-MAD's energies favour large dipoles more than r²SCAN's do, so it probably exaggerates differences between layers. The slab's free faces can set its gap. The melt's height is fixed by an assumed volume for each oxide, which the added thickness mostly repeats.", "note": "This is one small glass. Its step scatters from glass to glass by 0.6 to 1.2 V, depending on the layer, so only the mean of many is a prediction. A state's shares are as the DFT code divides it among the atoms, and another division would give other shares.", "zero_of_the_shifts": "The blank only adds HfO₂ to HfO₂, which should shift nothing, yet its vacuum step lies 0.26 ± 0.05 V from that of the stack with no layer, for an unknown cause. So the zero of these shifts is unsure by about that much, and those from the blank were mostly more negative than the measured ones. This layer's mean shift is negative from the blank and positive from the stack with no layer, so the calculation doesn't show which way it moves a threshold.", "threshold_shift_of_all_cells_V": {"mean": -0.103, "standard_error": 0.061, "cells": 128, "mean_from_the_stack_with_no_layer": 0.162}, "r2SCAN": {"vacuum_step_hafnia_less_silica_eV": -0.871, "slab_gap_eV": 4.033, "highest_filled_state_shares": {"Si": 0.0, "O": 0.94, "Hf": 0.05, "Sc": 0.0, "Be": 0.0}, "lowest_empty_state_shares": {"Si": 0.01, "O": 0.24, "Hf": 0.09, "Sc": 0.66, "Be": 0.0}, "threshold_shift_V": -0.745, "largest_force_left_eV_per_angstrom": 0.058, "dopants": {"Be": {"effective_coordination_number": 2.71, "oxygen_bond_angstrom": 1.523, "share_of_its_oxygens_on_Si": 0.83, "share_of_its_oxygens_on_Hf": 0.17}, "Sc": {"effective_coordination_number": 4.94, "oxygen_bond_angstrom": 2.094, "share_of_its_oxygens_on_Si": 0.58, "share_of_its_oxygens_on_Hf": 0.58}}, "Si_O_Si_bridges": 39, "oxygens_on_one_Si": 19, "O_O_bonds": 0}, "structure_from_the_learned_potentials": {"cell_angstrom": [10.5, 10.5, 28.0], "elements": "Si O Si O O O O O O Si O O O O Si Si O Si O Si O O O O Si O Si Si O O Si O O Si Si Si O O O Si O Si O O O Si Si Si Si O O O O O O O O O O O Si Si O O Si O O Si O O O O Hf O O O O O O O O O O O Hf Hf Hf O Hf O O O O O Hf Hf O O Hf O Hf O O O Hf O O O O Hf Hf O O Hf O O O O Hf Hf O O Hf Hf O O Hf O O Hf O O O Hf Hf O O O Hf O Hf O Hf O Sc O Sc O Sc O Sc Sc O Be O O O Be O O Sc O O", "tags": "1110101011001010111000011000011000001001101011011110011011100010000111001111212221121112122211122121222212112221222121112112111221111221122122221111111111111111111", "positions_angstrom": [[7.024, 8.748, 10.696], [0.583, 1.07, 10.349], [2.648, 9.441, 11.709], [9.895, 1.526, 5.958], [7.36, 2.521, 11.441], [2.95, 8.216, 5.236], [6.642, 9.598, 12.015], [3.954, 6.67, 8.66], [8.252, 9.416, 15.432], [0.344, 0.907, 12.059], [7.539, 0.433, 5.189], [5.524, 9.154, 5.161], [1.99, 7.948, 11.463], [8.316, 4.594, 7.601], [9.762, 8.87, 15.639], [4.426, 3.384, 8.484], [2.872, 4.549, 12.152], [7.005, 5.198, 8.39], [1.68, 3.355, 10.39], [0.412, 2.685, 6.501], [1.203, 8.597, 7.147], [1.874, 0.763, 8.125], [1.94, 2.366, 6.084], [8.623, 4.751, 12.092], [8.84, 6.456, 12.132], [10.326, 4.081, 5.936], [7.068, 9.426, 5.631], [8.041, 10.284, 8.23], [0.317, 2.795, 8.13], [6.459, 6.714, 8.008], [3.041, 1.959, 16.073], [9.375, 7.399, 7.181], [2.1, 6.208, 6.73], [9.219, 7.242, 5.564], [4.06, 9.236, 5.89], [2.875, 1.327, 6.935], [0.367, 2.38, 12.752], [3.12, 4.274, 8.155], [8.546, 5.795, 5.239], [8.149, 3.763, 10.851], [0.067, 7.508, 15.36], [1.636, 7.568, 5.957], [9.441, 0.234, 12.381], [5.764, 4.244, 8.13], [7.42, 4.888, 9.933], [3.178, 3.288, 11.19], [8.265, 1.59, 6.066], [5.144, 7.728, 8.402], [0.955, 7.186, 10.464], [4.372, 3.232, 10.092], [7.779, 9.874, 9.76], [0.289, 7.352, 5.031], [3.415, 0.221, 5.891], [10.428, 6.378, 11.501], [5.705, 8.334, 9.82], [9.588, 9.929, 7.895], [9.582, 3.287, 10.261], [3.333, 1.966, 12.052], [1.57, 10.413, 12.536], [7.849, 1.303, 7.645], [10.303, 8.498, 7.944], [2.657, 5.803, 8.205], [1.585, 6.1, 9.421], [7.112, 9.356, 7.263], [8.732, 4.411, 6.057], [4.313, 8.902, 7.442], [8.168, 8.371, 5.03], [0.42, 2.619, 9.689], [2.89, 10.024, 10.258], [0.075, 8.18, 9.524], [4.19, 2.051, 7.581], [7.878, 3.098, 5.565], [4.139, 9.911, 17.57], [2.42, 8.866, 17.295], [4.502, 0.697, 19.101], [3.935, 9.603, 12.719], [0.744, 4.272, 22.97], [4.174, 8.425, 19.027], [4.245, 4.273, 22.97], [0.745, 9.522, 22.97], [9.497, 1.863, 20.96], [8.218, 2.14, 14.367], [1.795, 1.872, 15.014], [7.745, 9.521, 22.969], [7.69, 9.943, 17.434], [6.232, 2.411, 15.385], [5.956, 7.412, 18.833], [4.246, 9.521, 22.97], [2.374, 7.263, 18.793], [5.996, 9.838, 21.15], [5.994, 1.865, 20.96], [9.496, 9.838, 21.149], [0.748, 8.578, 19.136], [5.911, 8.988, 17.26], [0.45, 5.69, 16.13], [2.494, 8.371, 22.541], [4.242, 7.081, 22.908], [7.893, 3.327, 18.683], [9.496, 3.122, 22.542], [7.746, 0.747, 19.218], [4.246, 5.706, 21.44], [7.747, 4.272, 22.97], [7.748, 7.08, 22.91], [4.247, 1.831, 22.917], [9.519, 7.344, 18.921], [2.495, 4.59, 21.152], [9.545, 4.018, 16.161], [4.129, 5.971, 19.281], [9.496, 4.586, 21.148], [5.996, 3.121, 22.543], [9.496, 8.37, 22.541], [6.526, 1.107, 16.934], [0.745, 7.08, 22.914], [4.247, 0.459, 21.444], [2.49, 7.117, 20.956], [2.35, 1.019, 17.482], [0.746, 1.831, 22.916], [9.705, 1.137, 17.19], [7.662, 4.865, 17.37], [0.831, 10.062, 17.731], [2.497, 1.869, 20.962], [7.739, 5.967, 19.29], [9.574, 2.212, 18.899], [2.495, 3.123, 22.545], [0.709, 0.785, 19.365], [5.964, 6.042, 17.358], [2.408, 2.437, 18.949], [5.997, 4.589, 21.152], [5.996, 7.114, 20.958], [6.032, 2.14, 18.809], [7.726, 8.503, 18.929], [9.619, 8.9, 17.352], [5.818, 3.444, 17.221], [7.747, 0.456, 21.443], [0.745, 5.708, 21.44], [2.921, 3.289, 17.046], [9.275, 6.204, 17.252], [7.746, 1.83, 22.912], [0.747, 0.458, 21.443], [0.684, 6.097, 19.359], [7.748, 5.705, 21.441], [9.499, 7.114, 20.958], [5.995, 8.371, 22.54], [2.497, 9.842, 21.153], [10.255, 1.622, 15.237], [0.426, 4.918, 14.24], [8.708, 4.45, 14.302], [3.901, 0.476, 15.802], [4.244, 4.748, 17.693], [5.756, 0.822, 13.669], [0.959, 4.368, 12.467], [7.647, 1.02, 12.702], [0.306, 10.132, 15.478], [1.893, 0.31, 9.51], [2.224, 5.986, 17.132], [4.264, 3.291, 19.207], [0.676, 3.349, 18.832], [5.437, 9.997, 12.848], [7.047, 4.317, 15.322], [4.261, 2.668, 14.986], [3.557, 1.056, 13.708], [7.98, 7.474, 11.158], [8.624, 6.524, 13.69]]}, "structure_after_r2SCAN": {"cell_angstrom": [10.5, 10.5, 28.0], "elements": "Si O Si O O O O O O Si O O O O Si Si O Si O Si O O O O Si O Si Si O O Si O O Si Si Si O O O Si O Si O O O Si Si Si Si O O O O O O O O O O O Si Si O O Si O O Si O O O O Hf O O O O O O O O O O O Hf Hf Hf O Hf O O O O O Hf Hf O O Hf O Hf O O O Hf O O O O Hf Hf O O Hf O O O O Hf Hf O O Hf Hf O O Hf O O Hf O O O Hf Hf O O O Hf O Hf O Hf O Sc O Sc O Sc O Sc Sc O Be O O O Be O O Sc O O", "tags": "1110101011001010111000011000011000001001101011011110011011100010000111001111212221121112122211122121222212112221222121112112111221111221122122221111111111111111111", "positions_angstrom": [[6.94, 8.803, 10.684], [0.458, 1.098, 10.318], [2.445, 9.397, 11.708], [9.895, 1.526, 5.958], [7.254, 2.528, 11.267], [2.95, 8.216, 5.236], [6.447, 9.656, 11.966], [3.954, 6.67, 8.66], [7.846, 9.518, 15.253], [0.142, 0.929, 12.014], [7.539, 0.433, 5.189], [5.524, 9.154, 5.161], [1.824, 7.882, 11.54], [8.316, 4.594, 7.601], [9.351, 8.959, 15.495], [4.426, 3.384, 8.484], [2.835, 4.511, 12.144], [6.988, 5.229, 8.348], [1.617, 3.388, 10.356], [0.412, 2.685, 6.501], [1.203, 8.597, 7.147], [1.874, 0.763, 8.125], [1.94, 2.366, 6.084], [8.455, 4.758, 12.054], [8.708, 6.458, 12.072], [10.326, 4.081, 5.936], [7.068, 9.426, 5.631], [8.041, 10.284, 8.23], [0.317, 2.795, 8.13], [6.432, 6.728, 7.935], [2.632, 2.081, 15.885], [9.375, 7.399, 7.181], [2.1, 6.208, 6.73], [9.219, 7.242, 5.564], [4.06, 9.236, 5.89], [2.875, 1.327, 6.935], [0.136, 2.432, 12.631], [3.12, 4.274, 8.155], [8.546, 5.795, 5.239], [8.063, 3.796, 10.776], [-0.309, 7.592, 15.315], [1.636, 7.568, 5.957], [9.23, 0.267, 12.316], [5.764, 4.244, 8.13], [7.384, 4.984, 9.897], [3.108, 3.276, 11.147], [8.265, 1.59, 6.066], [5.129, 7.729, 8.378], [0.862, 7.144, 10.453], [4.343, 3.236, 10.09], [7.732, 9.912, 9.759], [0.289, 7.352, 5.031], [3.415, 0.221, 5.891], [10.276, 6.326, 11.409], [5.663, 8.348, 9.783], [9.588, 9.929, 7.895], [9.513, 3.379, 10.196], [3.16, 1.891, 11.908], [1.366, 10.417, 12.495], [7.849, 1.303, 7.645], [10.303, 8.498, 7.944], [2.657, 5.803, 8.205], [1.571, 6.104, 9.414], [7.112, 9.356, 7.263], [8.732, 4.411, 6.057], [4.313, 8.902, 7.442], [8.168, 8.371, 5.03], [0.345, 2.657, 9.688], [2.666, 9.904, 10.231], [0.029, 8.173, 9.517], [4.19, 2.051, 7.581], [7.878, 3.098, 5.565], [3.666, 10.064, 17.449], [1.972, 8.996, 17.168], [3.969, 0.902, 18.931], [3.737, 9.599, 12.699], [0.245, 4.461, 22.784], [3.704, 8.626, 18.929], [3.747, 4.462, 22.784], [0.246, 9.71, 22.785], [8.998, 2.052, 20.775], [7.909, 2.253, 14.212], [1.471, 1.922, 14.763], [7.247, 9.709, 22.784], [7.279, 10.103, 17.285], [5.868, 2.519, 15.218], [5.475, 7.633, 18.673], [3.748, 9.71, 22.784], [1.923, 7.437, 18.642], [5.497, 10.027, 20.965], [5.495, 2.054, 20.775], [8.998, 10.027, 20.964], [0.25, 8.702, 18.976], [5.449, 9.183, 17.139], [0.157, 5.743, 15.97], [1.996, 8.56, 22.355], [3.743, 7.27, 22.722], [7.406, 3.481, 18.493], [8.998, 3.31, 22.357], [7.232, 0.91, 19.064], [3.747, 5.895, 21.254], [7.249, 4.461, 22.785], [7.249, 7.268, 22.725], [3.748, 2.02, 22.731], [9.051, 7.393, 18.698], [1.996, 4.779, 20.966], [9.632, 3.781, 15.763], [3.65, 6.159, 19.116], [8.998, 4.774, 20.962], [5.497, 3.31, 22.358], [8.998, 8.559, 22.356], [6.092, 1.284, 16.776], [0.247, 7.268, 22.728], [3.748, 0.648, 21.259], [1.991, 7.306, 20.771], [1.851, 1.151, 17.259], [0.248, 2.019, 22.73], [9.134, 1.172, 17.071], [7.027, 5.061, 17.257], [0.347, 10.168, 17.574], [1.999, 2.057, 20.776], [7.23, 6.155, 19.095], [9.087, 2.354, 18.716], [1.997, 3.312, 22.359], [0.237, 0.95, 19.178], [5.418, 6.262, 17.181], [1.922, 2.562, 18.746], [5.498, 4.778, 20.966], [5.498, 7.303, 20.773], [5.538, 2.326, 18.632], [7.282, 8.66, 18.758], [9.144, 8.945, 17.195], [5.329, 3.643, 17.032], [7.248, 0.645, 21.257], [0.246, 5.897, 21.255], [2.457, 3.416, 16.83], [8.845, 6.058, 17.033], [7.247, 2.018, 22.727], [0.248, 0.647, 21.258], [0.213, 6.231, 19.145], [7.249, 5.894, 21.255], [9.0, 7.303, 20.773], [5.497, 8.56, 22.354], [1.998, 10.031, 20.967], [9.883, 1.828, 15.153], [0.31, 5.159, 14.067], [8.486, 4.472, 14.194], [3.529, 0.599, 15.683], [3.719, 4.93, 17.511], [5.497, 0.91, 13.581], [0.896, 4.364, 12.435], [7.425, 1.067, 12.608], [-0.097, 10.218, 15.408], [1.765, 0.313, 9.505], [1.88, 6.119, 16.985], [3.763, 3.472, 19.02], [0.194, 3.484, 18.614], [5.223, 10.064, 12.792], [6.845, 4.393, 15.26], [3.906, 2.756, 14.828], [3.234, 1.033, 13.614], [7.891, 7.536, 11.136], [8.417, 6.535, 13.62]]}, "run_times": ["melt and quench of 2 cells with the learned potential PET-MAD, 64 runs (163 atoms): 2,626 to 5,977 s each on 4 vCPUs (AMD EPYC, Intel Xeon).", "r²SCAN relaxation, 128 runs (163 atoms): 97 to 1,027 s each on 16 vCPUs (AMD EPYC, Intel Xeon).", "HSE06 single point, 4 runs (163 atoms): 608 to 987 s each on 16 vCPUs (AMD EPYC, Intel Xeon)."]}